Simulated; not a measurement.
{"formula": "ScSi", "space_group": "Cmcm", "property": "electric field gradients and quadrupole couplings", "method": {"name": "r²SCAN", "program": "dft", "known_error": "In our tests on 74 crystals, 83 quadrupole couplings of various elements lay typically 10% from the measured ones, and within 25% four times in five, though small ones can be far off."}, "notes": ["The gradients are for atoms at rest. Vzz is the tensor's principal value of largest size. A coupling is the size of eQVzz/h, for the isotope's tabulated quadrupole moment Q (Stone, IAEA, INDC(NDS)-0833, 2021)."], "caution": "Some of these results are doubtful; see the notes after them.", "values": {"sites": {"Sc": {"Vzz_1e21_V_per_m2": 0.62, "asymmetry": 0.5, "Vzz_axis": "along a", "isotope": "45Sc", "quadrupole_coupling_size_MHz": 3.28, "highest_NQR_line_MHz": 0.685}, "Si": {"Vzz_1e21_V_per_m2": -2.2, "asymmetry": 0.6}}}, "structure": {"cell": {"a": 3.992, "b": 9.892, "c": 3.663}, "sites": [["Sc", "4c", 0, 0.139, 0.25], ["Si", "4c", 0, 0.4193, 0.25]], "relaxed_in": "r²SCAN", "starting_structure": "a calculated one from the Materials Project"}, "ground_state": {"method": "r²SCAN", "program": "dft", "energy_above_hull_meV_per_atom": 0, "magnetic_order": "none"}, "notes_on_the_results": {"notes": ["At Si, a coarser mesh of k-points may change the gradient by up to a quarter, or by 0.04 × 10²¹ V/m² where it is small."]}, "run_times": {"this_property": ["r²SCAN single point with electric field gradients, 2 runs (4 atoms): 10 s (5,400 k-points) and 19 s (13,440 k-points) on 16 vCPUs."]}}